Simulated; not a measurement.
{"formula": "Zr9O2N4", "space_group": "P-3c1", "property": "phonon-limited electrical resistivity", "method": {"name": "Harmonic phonons and their coupling to the electrons by linear response in r²SCAN, without spin–orbit coupling, and then the Boltzmann equation, whose result our own script scales to the converged plasma energy", "program": "dft", "known_error": "In our tests it gave 0.35 to 1.6 times the measured resistivities of 37 compounds, and typically 0.85 times."}, "notes": ["The mesh of phonons stands for a supercell 11 Å wide. The electrons' smearing of 0.4 eV, with which the phonons were calculated, can hide a weak charge-density wave. For the sums over the Fermi surface, the phonons and their coupling were interpolated onto a much denser mesh.", "The resistivity that is given without an axis is the inverse of the conductivity's mean over directions, the mean free path is a mean too, and the plasma energy a root mean square.", "In our tests on 20 superconductors, λ in r²SCAN was typically 1.5 times the value inferred from experiment."], "caution": "Some of these results are doubtful; see the notes after them.", "values": {"resistivity_300K_microohm_cm": 63, "resistivity_by_axis_300K_microohm_cm": {"a": 75, "c": 48}, "resistivity_rise_300K_percent_per_K": 0.41, "resistivity_77K_microohm_cm": 6.4, "resistivity_of_8nm_wire_along_best_of_three_axes_300K_microohm_cm": 62, "current_weighted_mean_free_path_300K_nm": 3.9, "drude_lifetime_300K_fs": 10, "electronic_thermal_conductivity_by_wiedemann_franz_300K_W_per_m_K": 12, "plasma_energy_eV": 2.7, "plasma_energy_by_axis_eV": {"a": 2.5, "c": 3.1}, "root_mean_square_fermi_speed_1e6_m_per_s": 0.34, "states_of_both_spins_at_fermi_level_per_eV_per_atom": 0.35, "electron_phonon_coupling_lambda": 0.42, "transport_electron_phonon_coupling": 0.44, "phonon_energy_below_which_half_of_the_transport_coupling_lies_meV": 23, "phonon_energy_below_which_half_of_the_resistivity_at_77K_lies_meV": 20}, "structure": {"cell": {"a": 5.649, "c": 15.674}, "sites": [["Zr", "6f", 0.3325, 0, 0.25], ["Zr", "12g", 0.0076, 0.344, 0.5828], ["O", "4c", 0, 0, 0.1633], ["N", "4d", "1/3", "2/3", 0.1722], ["N", "4d", "1/3", "2/3", 0.4954]], "relaxed_in": "r²SCAN", "starting_structure": "a calculated one from the Alexandria database"}, "ground_state": {"method": "r²SCAN", "program": "dft", "energy_above_hull_meV_per_atom": 29, "magnetic_order": "none"}, "notes_on_the_results": {"notes": ["In μΩ cm, the resistivity is 1207 times the transport coupling, λ_tr, over the square of the plasma energy in eV, times 0.88 for how fully 300 K excites the phonons, and times 1.01 for the rest: the current favours the states that scatter least, and the bands change within kT of the Fermi level. The rise with temperature and the value at 77 K are by Ziman's formula, which at 77 K lay 10 to 80% above the full Boltzmann equation in our tests.", "The wire is a square one along c, the best of three directions at right angles, whose walls scatter every electron diffusely. Wires in other directions may differ: in our two tests on cubic metals, they gave up to 7% more in NiAl, and about twice as much in ReO₃.", "The mean free path isn't scaled to the converged plasma energy, and its convergence with the mesh for the Fermi surface wasn't checked. With an eighth of the points on the mesh for the Fermi surface, the resistivity comes out within 1%, and the wire's differs by under 1%. The full mesh's density of states is within 3% of the converged one. The phonons' own mesh wasn't refined. At q = (0, 0, 0.5) and q = (0.5, 0, 0.5) in the reciprocal axes of the cell that is given, where a distortion would double the primitive cell, the phonons are merely interpolated, so an instability there could be missed."]}, "run_times": {"this_property": ["r²SCAN single point, 2 runs (30 atoms): 16 s (36 k-points) and 40 s (243 k-points) on 4 vCPUs.", "r²SCAN relaxation (30 atoms, 144 k-points, 3 steps): 25 s on 4 vCPUs (AMD EPYC 9R45).", "r²SCAN DFPT electron–phonon coupling with its ground state, Boltzmann resistivity and Eliashberg equations (30 atoms, 108 k-points, 4-point q-mesh, 2,048-point fine k- and q-mesh): 77 min on 60 vCPUs (Intel Xeon).", "Together these used 77 vCPU-hours."]}}